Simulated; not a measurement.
{"formula": "TbCu4Au", "space_group": "F-43m", "property": "plasma frequency and Fermi velocity", "method": {"name": "r²SCAN", "program": "Our DFT code and BoltzTraP2 26.3.1", "known_error": "In our tests on 28 metals, its plasma frequencies missed the measured ones by 13% in the median and were mostly too high, most of all in the magnets Fe and FeSn, at 1.7 and 2.6 times the measured."}, "notes": ["BoltzTraP2 interpolated the bands from 1330 irreducible k-points. The sums over the Fermi surface are at 300 K, without spin–orbit coupling. The plasma frequency is Drude's, unscreened. All electrons are taken to have one mean free path λ, which isn't calculated. Correlations that make electrons heavier are left out.", "The remaining notes are on the crystal's structure and ground state.", "Tb is calculated as trivalent, with its 4f electrons held in the core, so their moment and levels are left out. Its PAW file is pslibrary's, regenerated with an added f projector that was set by agreement with VASP.", "The ground state's values with spin–orbit coupling are our DFT code's without it, plus the changes that VASP finds in r²SCAN, since our DFT code can't add it with our PAW files that hold 4f electrons in the core."], "values": {"plasma_frequency_eV": 3.31, "rms_fermi_velocity_1e5_m_per_s": 3.54, "resistivity_times_mean_free_path_1e-16_ohm_m2": 19.2}, "structure": {"cell": {"a": 7.065}, "sites": [["Tb", "4a", 0, 0, 0], ["Cu", "16e", 0.624, 0.624, 0.624], ["Au", "4c", 0.25, 0.25, 0.25]], "relaxed_in": "r²SCAN", "starting_structure": "a calculated one from the Materials Project"}, "ground_state": {"method": "r²SCAN", "program": "our DFT code", "energy_above_hull_meV_per_atom": 0, "magnetic_order_without_4f_moments": "none"}, "notes_on_the_results": {"notes": ["On their own k-mesh, these sums have 0.49 states per eV and atom at the Fermi level."]}, "run_times": {"this_property": ["Our DFT code, r²SCAN single point with band energies, 7 runs (6 atoms, 8×8×8 k-mesh): from 14 s (bands at 45 k-points) to 66 s (bands at 320 k-points) on 4 vCPUs, summing to 5.2 min.", "Our DFT code, r²SCAN single point with band energies, 2 runs (6 atoms, 8×8×8 k-mesh): 19 s (bands at 511 k-points) and 21 s (bands at 1,330 k-points) on 16 vCPUs (AMD EPYC).", "BoltzTraP2, band interpolation and Boltzmann transport, 5 runs (6 atoms, 3 bands): from 8 s (45 irreducible k-points) to 27 s (1,330 irreducible k-points) on 4 vCPUs (Intel Xeon), summing to 66 s.", "Together these used 36 vCPU-minutes."]}}